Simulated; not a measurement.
{"film": "amorphous AlN", "guest": "Fe", "method": "Plane-wave PAW DFT in our DFT code, at Γ, in fixed periodic cells with one added atom of the guest. Many starts were proposed by a learned potential, and r²SCAN found every structure here, with a cutoff of 330 eV, coarse grids and a held total spin. Energies are single points at those structures, with a free spin and the program's search for lower electronic states, in r²SCAN, r²SCAN+rVV10 and PBEsol at 570 eV, and in HSE06 and DD-PBE0 at 510 eV. (The cutoffs are smooth, and the program's warnings quote their upper ends, 10% higher.) Another method may prefer another site, spin or path than r²SCAN's. DD-PBE0 is PBE0 with 1/ε∞ of exact exchange, here 0.23. A full shell with a wide gap was tested for a magnetic state only in r²SCAN. There is no spin–orbit coupling, and no thermal or zero-point term. A cell's highest filled and lowest empty Kohn–Sham levels are given where they lie at the guest, shifted for its images, which can put them outside the gap.", "cells": "The film is modelled by 6 periodic cells, with no surface, which were chosen from 12 for a low energy and a wide gap. First the learned potential PET-MAD-S 1.6 quenched them from the melt at a median rate of about 100 K/ps, with springs to keep hot anions from pairing. r²SCAN, in an earlier build of our DFT code, then aged each by keeping whichever of over 100 local disturbances lowered it, and r²SCAN+rVV10 relaxed it to zero stress. This record uses 3 of them.", "check_against_measurements": "We found no measured energy of solution or charge level to check these against. Ten ions' bonds in silica, two silicate glasses and As₂Se₃ were a mean of 3.7% from those in X-ray absorption, and mostly too long, which missed our mark of 3%. The measured ions have compensating charges nearby, which these lack, and six are in a glass of another composition.", "known_errors": "Cells scatter by a median 0.14 eV, and in 10 trials another seed's first search moved the stablest energy by a mean of 0.15 eV (each about 6% of a typical one), and at worst by 0.65 eV. In cells four times as large, 9 energies at charge +1 moved by a mean of 0.02 eV (about 1%), 16 at +2 by 0.10 eV (2%), and 10 at higher charges by 0.25 eV (5%), and at worst by 0.53 eV. About a tenth of charged sites have a potential that is centred away from the guest, and can be further off. VASP's r²SCAN, at the same structures, differed from 21 energies of solution by a mean of 0.04 eV (1.5%). A search twice as hard found a site over 0.1 eV lower for 16 of 81 charges, and ended that much higher for 3. Real films have rarer and deeper sites, and other defects, than a few small cells do, and their density may differ.", "film_alone": {"atoms_in_a_cell": {"Al": 54, "N": 54}, "density_g_per_cm3": 3.11, "r²SCAN_permittivity_at_Γ_as_a_median_of_three_cells": {"static": 9.71, "optical": 4.26}, "gap_at_Γ_eV": {"r²SCAN": 2.81, "r²SCAN+rVV10": 2.77, "PBEsol": 2.27, "HSE06": 3.54, "DD-PBE0": 4.12}}, "definitions": "An energy of solution is that of moving one atom from its own crystal (ferromagnetic bcc Fe, relaxed in each semilocal method on a dense mesh), or from the vacuum, to the lowest site found in a cell. Any electrons go to or from the middle of that method's gap. A real contact sets another Fermi level, and each eV higher adds the charge × 1 eV, so a negative energy needn't mean that the metal dissolves. A charge is the whole cell's, and needn't be the guest's oxidation state. Its images are corrected by Kumagai and Oba's scheme. Charges from −1 to +3 were tried. A learned potential relaxed over 100 starts in a cell, in its voids and its bonds, and at each charge r²SCAN relaxed the lowest few and some others. The guest replaces no atom, so a slow reaction with the film could end lower. A charge has values only if r²SCAN leaves no loose electron, hole or spin in the film in at least half of the cells, though the film's own bonds may take up or give a pair of electrons. A level under 0 or over the gap lies in a band. Two of the film's atoms count as bonded up to 0.33 Å over their covalent radii's sum, unless both are Si, Ge, B or P and they share two or more N, O or C neighbours. A bond is listed as broken or made only if their distance also changes by over 0.5 Å, and a metal's contacts with metals, Si or Ge aren't listed.", "stablest_charge_at_mid-gap": {"r²SCAN": "+1", "r²SCAN+rVV10": "+1", "PBEsol": "+1", "HSE06": "+1", "DD-PBE0": "+1"}, "its_mean_energy_of_solution_eV": {"from_its_crystal": {"r²SCAN": 1.6, "r²SCAN+rVV10": 1.52, "PBEsol": 1.64}, "from_the_free_atom": {"r²SCAN": -3.03, "r²SCAN+rVV10": -3.36, "PBEsol": -4.02, "HSE06": -2.51, "DD-PBE0": -2.58}}, "references'_moments_μB": {"the_free_atom": 4.0, "an_atom_of_its_crystal": {"r²SCAN": 2.6, "r²SCAN+rVV10": 2.6, "PBEsol": 2.1}}, "mean_charge_levels_over_the_valence_edge_eV": {"r²SCAN": {"+3/+2": 0.04, "+2/+1": 0.78, "+1/0": 1.89, "0/−1": 2.25}, "r²SCAN+rVV10": {"+3/+2": 0.04, "+2/+1": 0.79, "+1/0": 1.89, "0/−1": 2.23}, "PBEsol": {"+3/+2": -0.16, "+2/+1": 0.52, "+1/0": 1.59, "0/−1": 2.08}, "HSE06": {"+3/+2": 0.53, "+2/+1": 1.49, "+1/0": 2.64, "0/−1": 2.77}, "DD-PBE0": {"+3/+2": 0.81, "+2/+1": 1.75, "+1/0": 2.91, "0/−1": 3.06}}, "methods_agree_on": {"the_stablest_charge": true, "the_sign_from_its_crystal": true, "the_sign_from_the_free_atom": true}, "by_charge": {"−1": {"mean_from_its_crystal_eV": {"r²SCAN": 2.93, "r²SCAN+rVV10": 2.86, "PBEsol": 3.04}, "mean_from_the_free_atom_eV": {"r²SCAN": -1.7, "r²SCAN+rVV10": -2.02, "PBEsol": -2.61, "HSE06": -0.64, "DD-PBE0": -0.74}, "r²SCAN_lowest_sites": {"cell 1": {"from_its_crystal_eV": 3.07, "charge_correction_in_that_eV": 0.19, "film's_bonds_changed": {"broken": {"Al–N": 4}, "made": {"Al–N": 4}}, "neighbours_Å": "N 1.97, N 2.00, Al 2.48, Al 2.58", "guest's_Bader_charge_e": -0.38, "cell's_moment_μB": 3.0, "guest's_Hirshfeld_moment_μB": 2.81, "highest_filled_level": {"over_the_film's_valence_edge_eV": 2.3, "share_on_the_guest": 0.62}, "atoms_within_3.6_Å_of_the_guest_xyz": "N 1.79 -0.75 0.33; N -1.62 -0.12 1.17; Al 0.05 2.26 -1.01; Al 0.59 -0.46 -2.47; Al 1.56 -0.30 2.05; Al -2.45 -1.25 -0.05; N 0.35 -1.71 2.49; N -1.37 -2.79 -0.13; Al 2.18 -2.28 -0.67; Al -1.25 -0.89 2.87; Al 0.06 -3.04 1.18; N -2.83 -0.45 -1.71; N 1.09 -2.33 -2.22; N -1.72 2.55 -1.47; Al -2.38 1.24 2.15; Al -2.13 1.07 -2.49; Al 3.45 -0.05 -0.03; N 2.29 1.45 2.24; N 0.65 3.46 0.31; Al 2.34 2.64 0.71"}, "cell 2": {"from_its_crystal_eV": 2.85, "charge_correction_in_that_eV": 0.09, "film's_bonds_changed": {"broken": {"Al–N": 3}, "made": {"Al–N": 1}}, "neighbours_Å": "N 2.17, N 2.25, Al 2.48, Al 2.50, Al 2.51, Al 2.52, N 2.54, Al 2.83", "guest's_Bader_charge_e": -0.58, "cell's_moment_μB": 3.0, "guest's_Hirshfeld_moment_μB": 2.71, "highest_filled_level": {"over_the_film's_valence_edge_eV": 1.32, "share_on_the_guest": 0.79}, "lowest_empty_level": {"over_the_film's_valence_edge_eV": 2.96, "share_on_the_guest": 0.63}, "atoms_within_3.6_Å_of_the_guest_xyz": "N 0.48 2.11 -0.13; N -0.74 0.30 -2.10; Al -1.06 -2.19 0.48; Al 0.08 -0.10 2.50; Al -2.30 -0.23 -0.98; Al 2.05 1.28 0.69; N 0.25 -2.36 -0.90; N -2.40 1.06 0.30; N 2.70 -0.31 -0.03; Al 0.29 -1.27 -2.46; Al 1.91 -2.08 0.10; Al 0.14 2.12 -1.95; Al -1.39 2.56 0.10; N 1.49 1.20 2.46; N -2.78 -1.95 -0.41; Al -2.57 0.66 2.16; N -1.11 1.24 3.09"}, "cell 3": {"from_its_crystal_eV": 2.87, "charge_correction_in_that_eV": 0.13, "film's_bonds_changed": {"broken": {"Al–N": 4}, "made": {"Al–N": 2}}, "neighbours_Å": "N 1.95, N 2.06, Al 2.40, Al 2.66", "guest's_Bader_charge_e": -0.46, "cell's_moment_μB": 3.0, "guest's_Hirshfeld_moment_μB": 2.71, "highest_filled_level": {"over_the_film's_valence_edge_eV": 2.12, "share_on_the_guest": 0.29}, "atoms_within_3.6_Å_of_the_guest_xyz": "N -0.59 1.83 0.29; N 1.60 -1.16 -0.58; Al -1.42 -1.46 -1.26; Al 0.49 -2.55 -0.01; Al 1.36 -0.17 -2.22; Al -1.81 -1.33 1.42; N 0.33 1.36 -2.36; Al 0.38 2.70 -1.12; Al -2.33 1.60 0.98; Al 0.32 2.53 1.70; N -0.29 -2.56 1.68; Al 3.08 -1.09 0.51; Al -1.40 1.16 -2.80; N -2.36 0.24 2.37; N -2.95 -1.65 -0.06; N -2.27 -0.43 -2.50; N 2.06 2.00 2.10; Al 1.85 0.43 3.04"}}}, "0": {"mean_from_its_crystal_eV": {"r²SCAN": 2.09, "r²SCAN+rVV10": 2.02, "PBEsol": 2.09}, "mean_from_the_free_atom_eV": {"r²SCAN": -2.54, "r²SCAN+rVV10": -2.86, "PBEsol": -3.56, "HSE06": -1.65, "DD-PBE0": -1.73}, "r²SCAN_lowest_sites": {"cell 1": {"from_its_crystal_eV": 2.25, "film's_bonds_changed": {"broken": {"Al–N": 4}, "made": {"Al–N": 4}}, "neighbours_Å": "N 1.90, N 2.01, Al 2.57, Al 2.71", "guest's_Bader_charge_e": 0.03, "cell's_moment_μB": 4.0, "guest's_Hirshfeld_moment_μB": 3.34, "highest_filled_level": {"over_the_film's_valence_edge_eV": 1.28, "share_on_the_guest": 0.29}, "lowest_empty_level": {"over_the_film's_valence_edge_eV": 2.4, "share_on_the_guest": 0.64}, "atoms_within_3.6_Å_of_the_guest_xyz": "N 1.74 -0.70 0.33; N -1.63 -0.11 1.16; Al 0.02 2.35 -1.04; Al 1.61 -0.35 2.11; Al 0.55 -0.53 -2.60; Al -2.51 -1.24 -0.03; N 0.34 -1.70 2.50; N -1.39 -2.76 -0.11; Al 2.14 -2.27 -0.67; Al -1.27 -0.88 2.88; Al 0.03 -3.04 1.21; N -2.85 -0.44 -1.69; N 1.05 -2.34 -2.21; Al 3.42 -0.03 -0.03; N -1.76 2.56 -1.46; Al -2.42 1.25 2.16; N 2.23 1.44 2.24; Al -2.18 1.08 -2.48; N 0.62 3.45 0.33; Al 2.32 2.65 0.72"}, "cell 2": {"from_its_crystal_eV": 2.2, "film's_bonds_changed": {"broken": {"Al–N": 1}}, "neighbours_Å": "N 1.85, N 1.94, Al 2.36, Al 2.43, Al 2.43", "guest's_Bader_charge_e": -0.22, "cell's_moment_μB": 2.0, "guest's_Hirshfeld_moment_μB": 2.07, "highest_filled_level": {"over_the_film's_valence_edge_eV": 1.63, "share_on_the_guest": 0.76}, "atoms_within_3.6_Å_of_the_guest_xyz": "N -0.04 1.02 -1.55; N -0.73 -0.54 1.71; Al 2.16 0.95 -0.04; Al -1.60 1.70 -0.65; Al 1.49 -1.82 -0.63; N 2.51 -0.75 0.53; N -0.74 2.49 0.95; Al 0.19 -0.41 -2.77; Al -0.83 1.25 2.41; Al -2.48 -0.96 1.02; N -2.98 0.67 0.19; N 1.94 -1.24 -2.37; Al -0.12 -2.00 2.65; Al 1.16 2.40 -2.28; Al 0.87 3.35 0.64; N -2.51 -2.49 -0.19; N 2.48 2.32 1.19"}, "cell 3": {"from_its_crystal_eV": 1.81, "film's_bonds_changed": {"broken": {"Al–N": 3}, "made": {"Al–N": 2}}, "neighbours_Å": "N 1.89, N 1.91, Al 2.37, Al 2.82", "guest's_Bader_charge_e": -0.16, "cell's_moment_μB": 2.0, "guest's_Hirshfeld_moment_μB": 2.11, "highest_filled_level": {"over_the_film's_valence_edge_eV": 1.49, "share_on_the_guest": 0.66}, "atoms_within_3.6_Å_of_the_guest_xyz": "N 1.30 -1.23 -0.60; N -0.75 1.74 0.26; Al -1.47 -1.36 -1.27; Al 1.20 -0.14 -2.26; Al 0.32 -2.74 -0.04; Al -1.95 -1.35 1.53; N 0.23 1.42 -2.47; Al 0.24 2.69 -1.15; Al 0.15 2.49 1.68; N -0.44 -2.57 1.63; Al 2.88 -1.12 0.49; Al -2.50 1.61 0.99; N -2.94 -1.56 -0.06; N 1.89 1.98 2.08; Al -1.52 1.20 -2.86; N -2.36 -0.39 -2.50; N -2.52 0.24 2.37; Al 1.70 0.41 3.04; N 2.46 -1.12 2.35"}}}, "+1": {"mean_from_its_crystal_eV": {"r²SCAN": 1.6, "r²SCAN+rVV10": 1.52, "PBEsol": 1.64}, "mean_from_the_free_atom_eV": {"r²SCAN": -3.03, "r²SCAN+rVV10": -3.36, "PBEsol": -4.02, "HSE06": -2.51, "DD-PBE0": -2.58}, "r²SCAN_lowest_sites": {"cell 1": {"from_its_crystal_eV": 1.94, "charge_correction_in_that_eV": 0.21, "film's_bonds_changed": {"made": {"Al–N": 1}}, "neighbours_Å": "N 1.79, N 1.86, Al 3.11", "guest's_Bader_charge_e": 0.48, "cell's_moment_μB": 3.0, "guest's_Hirshfeld_moment_μB": 2.75, "highest_filled_level": {"over_the_film's_valence_edge_eV": 0.16, "share_on_the_guest": 0.72}, "lowest_empty_level": {"over_the_film's_valence_edge_eV": 2.2, "share_on_the_guest": 0.79}, "atoms_within_3.6_Å_of_the_guest_xyz": "N 1.20 1.27 0.40; N -1.29 -1.10 -0.76; Al -1.03 0.05 -2.20; Al -2.56 -0.46 0.70; Al -0.09 -2.66 -0.52; Al 2.14 0.28 1.71; Al 0.03 2.64 0.80; Al 2.11 1.79 -1.07; N -1.85 -0.28 2.44; Al -0.29 -1.30 2.81; N -0.31 -2.77 1.48; N 1.55 -2.36 -1.47; N -3.15 1.18 0.20; N -0.96 3.20 -0.66; N 1.12 -0.10 3.22; N 0.22 -0.18 -3.46; Al -2.42 2.24 -1.15; N -0.29 2.39 2.53; Al 1.77 -1.10 -2.81; N 2.61 0.46 -2.28; N 3.13 -1.25 1.17"}, "cell 2": {"from_its_crystal_eV": 1.43, "charge_correction_in_that_eV": 0.18, "film's_bonds_changed": {"broken": {"Al–N": 2}, "made": {"Al–N": 1}}, "neighbours_Å": "N 1.91, N 1.92, N 2.25, Al 2.47, Al 2.53", "guest's_Bader_charge_e": 0.45, "cell's_moment_μB": 3.0, "guest's_Hirshfeld_moment_μB": 2.8, "highest_filled_level": {"over_the_film's_valence_edge_eV": 0.47, "share_on_the_guest": 0.74}, "lowest_empty_level": {"over_the_film's_valence_edge_eV": 2.37, "share_on_the_guest": 0.41}, "atoms_within_3.6_Å_of_the_guest_xyz": "N -0.21 1.09 -1.55; N -0.97 -0.35 1.61; N 2.15 -0.52 0.38; Al 2.13 1.25 -0.11; Al 1.50 -1.88 -0.81; Al -1.77 1.85 -0.76; Al -0.04 -0.26 -2.87; Al -1.08 1.45 2.31; Al -2.72 -0.79 0.89; N -1.09 2.68 0.85; Al -0.38 -1.83 2.54; N 1.72 -1.07 -2.50; N -3.17 0.84 0.05; N 1.99 2.47 1.20; Al 2.44 -1.05 2.23; N 0.34 -3.43 -0.69; N -2.73 -2.29 -0.32; Al 0.92 2.53 -2.38"}, "cell 3": {"from_its_crystal_eV": 1.42, "charge_correction_in_that_eV": 0.23, "film's_bonds_changed": {"broken": {"Al–N": 3}, "made": {"Al–N": 2}}, "neighbours_Å": "N 1.87, N 1.88, N 2.41, Al 2.44, Al 3.09", "guest's_Bader_charge_e": 0.39, "cell's_moment_μB": 3.0, "guest's_Hirshfeld_moment_μB": 2.78, "highest_filled_level": {"over_the_film's_valence_edge_eV": -0.04, "share_on_the_guest": 0.8}, "lowest_empty_level": {"over_the_film's_valence_edge_eV": 1.98, "share_on_the_guest": 0.65}, "atoms_within_3.6_Å_of_the_guest_xyz": "N -0.81 1.63 0.42; N 1.16 -1.37 -0.53; N 0.13 1.13 -2.13; Al -1.52 -1.52 -1.17; Al 1.20 -0.36 -2.23; Al 0.20 2.57 -1.01; Al 0.25 -2.94 0.05; Al 0.11 2.37 1.82; Al -2.07 -1.57 1.68; Al 2.82 -1.28 0.57; Al -2.57 1.46 1.11; N -0.50 -2.71 1.71; Al -1.56 1.03 -2.75; N 1.85 1.83 2.17; N -2.96 -1.72 0.05; N -2.40 -0.56 -2.40; Al 1.68 0.26 3.11; N -2.55 0.07 2.47; Al 2.91 2.00 0.64"}}}, "+2": {"mean_from_its_crystal_eV": {"r²SCAN": 2.23, "r²SCAN+rVV10": 2.12, "PBEsol": 2.26}, "mean_from_the_free_atom_eV": {"r²SCAN": -2.4, "r²SCAN+rVV10": -2.76, "PBEsol": -3.4, "HSE06": -2.23, "DD-PBE0": -2.27}, "r²SCAN_lowest_sites": {"cell 1": {"from_its_crystal_eV": 2.41, "charge_correction_in_that_eV": 0.61, "film's_bonds_changed": {"broken": {"Al–N": 3}, "made": {"Al–N": 4}}, "neighbours_Å": "N 1.93, N 1.93, N 2.18, N 2.27", "guest's_Bader_charge_e": 1.09, "cell's_moment_μB": 4.0, "guest's_Hirshfeld_moment_μB": 3.35, "highest_filled_level": {"over_the_film's_valence_edge_eV": 0.3, "share_on_the_guest": 0.75}, "lowest_empty_level": {"over_the_film's_valence_edge_eV": 1.97, "share_on_the_guest": 0.68}, "atoms_within_3.6_Å_of_the_guest_xyz": "N 0.61 -1.82 -0.23; N -0.46 0.66 1.76; N 1.19 1.78 -0.41; N -1.41 0.90 -1.53; Al 0.26 2.30 1.19; Al -1.10 -2.44 -0.09; Al -0.57 2.44 -1.11; Al 0.88 -0.31 2.69; Al 2.76 0.73 -0.03; Al 1.50 -1.75 -1.83; Al -1.24 -0.67 -2.60; N 2.45 0.34 1.80; Al -2.99 0.56 -0.58; N 2.87 -0.50 -1.44; N -2.19 -1.91 -1.64; Al 1.74 -2.74 0.96; Al -2.17 1.17 2.34; N 0.44 -1.21 -3.25; N -0.99 3.43 0.39"}, "cell 2": {"from_its_crystal_eV": 1.83, "charge_correction_in_that_eV": 0.68, "film's_bonds_changed": {"broken": {"Al–N": 3}, "made": {"Al–N": 2}}, "neighbours_Å": "N 1.86, N 1.92, N 2.02, Al 2.47", "guest's_Bader_charge_e": 0.84, "cell's_moment_μB": 4.0, "guest's_Hirshfeld_moment_μB": 3.28, "highest_filled_level": {"over_the_film's_valence_edge_eV": -0.45, "share_on_the_guest": 0.29}, "lowest_empty_level": {"over_the_film's_valence_edge_eV": 1.4, "share_on_the_guest": 0.79}, "atoms_within_3.6_Å_of_the_guest_xyz": "N 0.08 0.32 -1.83; N -0.62 -1.09 1.46; N -0.46 1.79 0.81; Al 2.42 0.38 -0.33; Al -1.85 0.63 -1.57; Al -0.72 0.67 2.31; N 2.56 -1.36 0.16; N -2.92 0.00 -0.10; Al 1.07 2.73 0.38; Al -2.38 -1.60 0.75; Al 0.31 -1.06 -3.10; N 2.68 1.72 0.91; Al 1.26 1.76 -2.57; Al 1.97 -2.71 -1.00; Al 0.00 -2.59 2.35; N 0.83 3.20 -1.42"}, "cell 3": {"from_its_crystal_eV": 2.44, "charge_correction_in_that_eV": 0.79, "film's_bonds_changed": {"broken": {"Al–N": 3}, "made": {"Al–N": 2}}, "neighbours_Å": "N 1.82, N 1.88, N 2.09", "guest's_Bader_charge_e": 0.95, "cell's_moment_μB": 4.0, "guest's_Hirshfeld_moment_μB": 3.29, "lowest_empty_level": {"over_the_film's_valence_edge_eV": 1.02, "share_on_the_guest": 0.83}, "atoms_within_3.6_Å_of_the_guest_xyz": "N -0.77 1.55 0.56; N 0.55 -1.66 -0.69; N 0.16 0.88 -1.89; Al 1.18 -0.64 -2.20; Al -1.33 -1.88 -1.19; Al 0.28 2.43 -0.91; Al 0.19 2.18 1.96; Al -2.53 1.25 1.24; Al -1.51 0.80 -2.64; Al -2.02 -1.83 1.81; Al 0.23 -3.27 0.18; N -2.27 -0.83 -2.30; N -2.74 -1.95 0.12; N 1.92 1.61 2.28; N -0.45 -2.94 1.84; Al 2.97 1.77 0.76; N -2.47 -0.16 2.58; N 2.01 2.96 -0.35"}}}, "+3": {"mean_from_its_crystal_eV": {"r²SCAN": 3.59, "r²SCAN+rVV10": 3.46, "PBEsol": 3.55}, "mean_from_the_free_atom_eV": {"r²SCAN": -1.03, "r²SCAN+rVV10": -1.42, "PBEsol": -2.1, "HSE06": -0.99, "DD-PBE0": -1.02}, "r²SCAN_lowest_sites": {"cell 1": {"from_its_crystal_eV": 3.61, "charge_correction_in_that_eV": 1.42, "film's_bonds_changed": {"broken": {"Al–N": 3}, "made": {"Al–N": 4}}, "neighbours_Å": "N 1.92, N 1.93, N 2.01, N 2.09", "guest's_Bader_charge_e": 1.44, "cell's_moment_μB": 5.0, "guest's_Hirshfeld_moment_μB": 3.79, "lowest_empty_level": {"over_the_film's_valence_edge_eV": 0.27, "share_on_the_guest": 0.74}, "atoms_within_3.6_Å_of_the_guest_xyz": "N -0.54 0.53 1.77; N 0.53 -1.85 -0.11; N 1.12 1.64 -0.31; N -1.42 0.74 -1.34; Al 0.17 2.22 1.29; Al -0.71 2.38 -1.04; Al -1.15 -2.56 0.03; Al 2.80 0.64 0.07; Al 0.81 -0.42 2.77; Al 1.44 -1.84 -1.74; Al -1.31 -0.79 -2.51; N 2.39 0.23 1.88; Al -3.08 0.46 -0.48; N 2.81 -0.59 -1.34; N -2.25 -2.01 -1.51; N 0.38 -1.31 -3.15; Al 1.69 -2.82 1.06; Al -2.24 1.07 2.43; N -1.07 3.34 0.48"}, "cell 2": {"from_its_crystal_eV": 3.12, "charge_correction_in_that_eV": 1.26, "film's_bonds_changed": {"broken": {"Al–N": 4}, "made": {"Al–N": 4}}, "neighbours_Å": "N 1.95, N 1.96, N 2.03, N 2.15", "guest's_Bader_charge_e": 1.47, "cell's_moment_μB": 5.0, "guest's_Hirshfeld_moment_μB": 3.85, "lowest_empty_level": {"over_the_film's_valence_edge_eV": 0.4, "share_on_the_guest": 0.79}, "atoms_within_3.6_Å_of_the_guest_xyz": "N -1.14 0.42 1.52; N 1.87 0.39 0.41; N -0.27 1.54 -1.29; N 0.03 -2.06 -0.61; Al 1.56 2.05 -0.33; Al -0.61 -0.99 2.60; Al -0.05 0.41 -2.87; Al -1.51 -2.58 0.29; Al 1.65 -1.96 -1.60; Al -2.94 0.00 0.85; N 1.68 -0.36 -2.55; N 1.17 -1.66 2.33; Al 2.22 -0.19 2.20; Al 1.29 -2.78 0.89; Al -1.87 2.55 -0.69; N -2.97 -1.53 -0.34; Al -1.24 2.23 2.29; N -1.30 -0.99 -3.16; Al 3.51 -0.67 0.08"}, "cell 3": {"from_its_crystal_eV": 4.05, "charge_correction_in_that_eV": 1.52, "film's_bonds_changed": {"broken": {"Al–N": 3}, "made": {"Al–N": 2}}, "neighbours_Å": "N 1.82, N 1.87, N 2.08", "guest's_Bader_charge_e": 0.97, "cell's_moment_μB": 3.0, "guest's_Hirshfeld_moment_μB": 3.29, "highest_filled_level": {"over_the_film's_valence_edge_eV": -1.07, "share_on_the_guest": 0.33}, "atoms_within_3.6_Å_of_the_guest_xyz": "N -0.76 1.54 0.60; N 0.55 -1.65 -0.70; N 0.15 0.89 -1.88; Al 1.18 -0.63 -2.19; Al -1.32 -1.88 -1.20; Al 0.28 2.43 -0.88; Al 0.21 2.18 1.98; Al -2.54 1.26 1.23; Al -1.51 0.80 -2.64; Al -2.02 -1.78 1.80; Al 0.24 -3.26 0.19; N -2.27 -0.83 -2.32; N -2.74 -1.93 0.11; N 1.93 1.63 2.30; N -0.46 -2.91 1.83; Al 2.98 1.78 0.76; N -2.46 -0.12 2.58"}}}}, "doubts": ["Some of these results are doubtful; see the notes after them."], "notes_on_the_results": {"doubts": ["At charge 0, the cells' sites rank quite differently in PBEsol than in r²SCAN, so the mean there is probably too high, and its levels unsure.", "At charge +3 in cell 3, in r²SCAN, r²SCAN+rVV10, PBEsol and HSE06, a hole lies in the film, or in a new bond between its anions."]}, "run_times": ["the guest's starting places, by geometry alone, 3 runs: 5 to 6 s each on 4 vCPUs (AMD EPYC 9755).", "relaxations with a learned potential, and not DFT, 30 runs (109 atoms): 5 to 15 s each on one shared H100.", "relaxations at each charge, in r²SCAN at the searches' cutoff, in our DFT code, 3 runs (109 atoms): 221 to 242 s each on one H100.", "single points in r²SCAN, then r²SCAN+rVV10, then PBEsol, with the search for lower states, in our DFT code, 18 runs (108 to 109 atoms): 38 to 328 s each on 8 vCPUs (AMD EPYC, AMD EPYC 9755).", "single points in HSE06, then DD-PBE0, with the search for lower states, in our DFT code, 3 runs (108 atoms): 12 to 17 s each on one H200.", "single points in HSE06, then DD-PBE0, with the search for lower states, in our DFT code, 15 runs (109 atoms): 23 to 50 s each on one H100.", "relaxations of the film with the guest taken out, in r²SCAN at the searches' cutoff, in our DFT code, 3 runs (108 atoms): 248 to 464 s each on 4 vCPUs (AMD EPYC 9755).", "single points in r²SCAN, with the search for lower states, in our DFT code, 3 runs (108 atoms): 115 to 186 s each on 8 vCPUs (AMD EPYC 9755).", "the free atom in r²SCAN, in our DFT code (1 atoms): 56 s on 8 vCPUs (AMD EPYC).", "the free atom in r²SCAN+rVV10, in our DFT code (1 atoms): 90 s on 8 vCPUs (AMD EPYC).", "the free atom in PBEsol, in our DFT code (1 atoms): 75 s on 8 vCPUs (AMD EPYC).", "the free atom in HSE06, in our DFT code (1 atoms): 60 s on 8 vCPUs (AMD EPYC).", "the free atom in DD-PBE0, in our DFT code (1 atoms): 337 s on 8 vCPUs (Intel Xeon).", "the guest's own crystal, relaxed in r²SCAN, in our DFT code (1 atoms): 8 s on 8 vCPUs (AMD EPYC).", "the guest's own crystal, relaxed in r²SCAN+rVV10, in our DFT code (1 atoms): 10 s on 8 vCPUs (AMD EPYC).", "the guest's own crystal, relaxed in PBEsol, in our DFT code (1 atoms): 7 s on 8 vCPUs (AMD EPYC)."]}